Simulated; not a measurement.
{"property": "formation energy and charge levels of a defect in a 2D semiconductor or insulator", "host": "monolayer WS₂ (2H)", "formula": "WS2", "defect": "Ga on a site of W", "symbol": "Ga_W", "series": ["Atoms on a site of W, in monolayer WS₂, with what is put in changing", "Monolayers with Ga on the site of a cation, with the host changing"], "method": "Plane-wave PAW DFT in our DFT code, on a free-standing monolayer that repeats only in its plane, with no symmetry and no vibrations. r²SCAN+rVV10 made 72 rough relaxations in a cell of 48 sites at one k-point, from different sites, remade bonds, random moves and net spins, and from the lowest neutral shapes among 120 relaxations in the learned potential PET-MAD and in another. r²SCAN+rVV10 relaxed the lowest few at each charge in the main cell of 108 sites at Γ, and HSE06, which has no dispersion here, relaxed the lowest few of those, and each charge's shape at the next. r²SCAN+rVV10 also tried HSE06's lowest. rev-vdW-DF2 relaxed only r²SCAN+rVV10's lowest, or failing that HSE06's. Each of these three functionals has its own lattice, which is held. Forces were brought under 0.025 eV/Å. The charges from −2 to +2 were tried. The screened hybrid is a single point on HSE06's structure. It is r²SCAN with a share of exact exchange that follows the sheet's calculated screening, from 7% at short range to 100% at long range. Spin–orbit coupling is only in the values that name it, which are single points with any moment along the normal. Each listed charge's lowest state in the main cell was tested by our DFT code's search for lower electronic states. A charged cell is corrected to a lone defect by our own form of the dielectric-slab correction (after Komsa and others, Phys. Rev. X 4, 031044), with r²SCAN+rVV10's static polarisabilities and the far atoms' potentials. The large cell has 243 sites.", "lab_check_and_known_error": "This kind missed its lab check for levels, sites and ionisation energies, and passed it for the type of doping. The levels were measured by tunnelling in Mo and W dichalcogenides on substrates, while these sheets are free, and are themselves uncertain by 0.1 to 0.35 eV. With spin–orbit shifts added, HSE06's one-electron levels missed 21 measured depths by 0.30 eV on average (14% of the gap, against a mark of 10%), mostly by being shallower, and ordered 87% of clearly different pairs rightly. Its charge transition levels missed 12 by 0.29 eV (15%), the screened hybrid's by 0.27 (14%), and both ordered only 55% rightly. HSE06 had the measured type of doping in 24 of 26 cases, and the site, shape or spin in 10 of 14, some of them measured on thicker crystals, and two hosts' ionisation energies missed by 3% on average. Before doubtful measurements were set aside those were 25 of 29, 10 of 15 and, for three hosts, 6%. No formation energy was checked against a measurement. In r²SCAN+rVV10, and mostly in Mo and W dichalcogenides, a cell about twice as large moved formation energies and levels by 0.02 eV on average (under 1% of the mean energy or gap), though a shallow carrier's can move by 0.2. In that functional VASP repeated 49 formation energies to 0.02 eV on average (0.7% of their mean size), and 99 levels to under 0.01 eV (0.3% of the gap). In 59 cases from across this kind, a search with three times the starts found an HSE06 state that was over 0.1 eV lower (4% of a typical gap) at 10 of 195 charges, by up to 0.85 eV, though at none in a Mo or W dichalcogenide.", "definitions": "A defect counts as named while its guests stay near their sites and no other atom leaves its own by most of a bond. Other defects of the same atoms, such as swaps, weren't searched in full. Charge transition levels are thermodynamic, between the lowest shapes and spins found at each charge, and include the weakly screened energy of charging a sheet in vacuum. Of the band gaps, only the screened hybrid's and G₀W₀'s have that energy too, so a level just beyond another method's edge (a negative depth) can be inside a free sheet's gap. The screened hybrid's depths can be a few tenths of an eV too large, as its gap is mostly wider than G₀W₀'s and lacks spin–orbit coupling. A substrate or a dielectric would narrow the gap, and make donors and acceptors shallower. A carrier spreads over the cell if its mean weight on the outer half of the atoms is over 60% of that on all. A charge that is only such a carrier isn't counted, and a method that doesn't hold a charge has no value for its levels. A defect that is positive at mid-gap acts as a donor, and one that is negative as an acceptor, while a neutral one may still be a deep trap. There two charges are given where a level lies within 0.1 eV, and a neutral defect's spread carrier counts as given up. The screening length is 2π times the in-plane polarisability. One-electron levels are Kohn–Sham eigenvalues above that method's valence band, aligned by the far atoms with no charge correction. They're among the ten bands on either side of the last filled one, less those that spread over the cell. Without spin or spin–orbit coupling each holds two electrons. HSE06's solid reservoirs have r²SCAN+rVV10's cells, which are scaled to its own minimum unless they hold layers, chains or molecules. In a limit that is rich in one of the host's elements, the monolayer sets the other's, and no further compound is considered. A method in which the monolayer is unstable against its elements has no such limits. Heights count from the bent sheet, and nearest atoms are in Å from the defect's middle, with z along the normal. Moments are Hirshfeld's. A small v is a vacancy.", "notes": ["Ga_W(+1) has another spin within 0.05 eV in HSE06, so its spin is undecided.", "Ga_W(+1) ended with other moments in r²SCAN+rVV10 with spin–orbit coupling than it started with.", "Ga_W(0) has another spin within 0.05 eV in HSE06, so its spin is undecided.", "Ga_W(-1) has another spin within 0.05 eV in HSE06, so its spin is undecided.", "In HSE06 the level to the charge +2 lies well inside the valence band, and isn't listed.", "In HSE06 the charge +1 is stable over less than 0.15 eV, which is within the method's error.", "In HSE06 the charge -2 is stable over less than 0.15 eV, which is within the method's error."], "host_values": {"lattice_constants_Å": {"HSE06": [3.159], "r²SCAN+rVV10": [3.17], "rev-vdW-DF2": [3.173]}, "bonds_in_HSE06_Å": {"W–S": [2.4]}, "band_gap_eV": {"HSE06": 2.36, "screened hybrid": 2.93, "r²SCAN+rVV10": 1.97, "rev-vdW-DF2": 1.86, "r²SCAN+rVV10 with spin–orbit coupling": 1.71, "G₀W₀ from r²SCAN, on HSE06's structure": 2.7}, "valence_band_from_the_vacuum_eV": {"HSE06": -6.11, "screened hybrid": -6.43, "r²SCAN+rVV10": -5.95, "rev-vdW-DF2": -5.93, "r²SCAN+rVV10 with spin–orbit coupling": -5.72}, "static_screening_length_in_r²SCAN+rVV10_Å": 37.7, "formation_energy_eV_per_formula_unit": {"HSE06": -2.74, "r²SCAN+rVV10": -2.55, "rev-vdW-DF2": -2.49}}, "formation_energy_when_neutral_eV": {"from solid Ga (Cmce) and bcc W": {"HSE06": 4.94, "r²SCAN+rVV10": 4.61, "rev-vdW-DF2": 4.75, "r²SCAN+rVV10 in the large cell": 4.64}, "on the two limits": "They are lower bounds, since a guest's own compounds with the host's elements may form first, which can raise them by several eV.", "W-rich, with Ga from solid Ga (Cmce)": {"HSE06": 4.94, "r²SCAN+rVV10": 4.61, "rev-vdW-DF2": 4.75}, "S-rich, with Ga from solid Ga (Cmce)": {"HSE06": 2.19, "r²SCAN+rVV10": 2.06, "rev-vdW-DF2": 2.26}}, "charge_with_the_Fermi_level_at_mid_gap": {"HSE06": "0", "screened hybrid": "0", "r²SCAN+rVV10": "0", "rev-vdW-DF2": "0"}, "charges_stable_within_the_gap": {"HSE06": [1, 0, -1, -2], "screened hybrid": [1, 0, -1, -2]}, "charge_transition_levels": [{"transition": "(+1/0)", "from_the_vacuum_eV": {"HSE06": -6.02, "screened hybrid": -6.03, "r²SCAN+rVV10": -5.98, "rev-vdW-DF2": -5.97, "r²SCAN+rVV10 with spin–orbit coupling": -5.9, "r²SCAN+rVV10 in the large cell": -6.0}, "above_the_valence_band_eV": {"HSE06": 0.09, "screened hybrid": 0.4, "r²SCAN+rVV10": -0.03, "rev-vdW-DF2": -0.04, "r²SCAN+rVV10 with spin–orbit coupling": -0.18, "r²SCAN+rVV10 in the large cell": -0.04}, "below_the_conduction_band_eV": {"HSE06": 2.27, "screened hybrid": 2.53, "r²SCAN+rVV10": 2.01, "rev-vdW-DF2": 1.9, "r²SCAN+rVV10 with spin–orbit coupling": 1.89, "r²SCAN+rVV10 in the large cell": 2.02}}, {"transition": "(0/-1)", "from_the_vacuum_eV": {"HSE06": -4.78, "screened hybrid": -4.79, "r²SCAN+rVV10": -4.79, "rev-vdW-DF2": -4.89, "r²SCAN+rVV10 with spin–orbit coupling": -4.8, "r²SCAN+rVV10 in the large cell": -4.82}, "above_the_valence_band_eV": {"HSE06": 1.33, "screened hybrid": 1.64, "r²SCAN+rVV10": 1.16, "rev-vdW-DF2": 1.03, "r²SCAN+rVV10 with spin–orbit coupling": 0.92, "r²SCAN+rVV10 in the large cell": 1.13}, "below_the_conduction_band_eV": {"HSE06": 1.03, "screened hybrid": 1.29, "r²SCAN+rVV10": 0.81, "rev-vdW-DF2": 0.83, "r²SCAN+rVV10 with spin–orbit coupling": 0.79, "r²SCAN+rVV10 in the large cell": 0.84}}, {"transition": "(-1/-2)", "from_the_vacuum_eV": {"HSE06": -3.83, "screened hybrid": -3.85, "r²SCAN+rVV10": -3.86, "rev-vdW-DF2": -3.96, "r²SCAN+rVV10 with spin–orbit coupling": -3.85, "r²SCAN+rVV10 in the large cell": -3.89}, "above_the_valence_band_eV": {"HSE06": 2.28, "screened hybrid": 2.58, "r²SCAN+rVV10": 2.09, "rev-vdW-DF2": 1.97, "r²SCAN+rVV10 with spin–orbit coupling": 1.88, "r²SCAN+rVV10 in the large cell": 2.06}, "below_the_conduction_band_eV": {"HSE06": 0.08, "screened hybrid": 0.34, "r²SCAN+rVV10": -0.12, "rev-vdW-DF2": -0.11, "r²SCAN+rVV10 with spin–orbit coupling": -0.17, "r²SCAN+rVV10 in the large cell": -0.09}}], "agreement_of_the_methods": "HSE06, r²SCAN+rVV10 and rev-vdW-DF2 agree on the sign of the formation energy from the elements, and span 0.33 eV, or 7% of the largest. HSE06, screened hybrid, r²SCAN+rVV10 and rev-vdW-DF2 agree on its charge at mid-gap. From the vacuum, the 4 functionals' (+1/0) levels span 0.06 eV, or 3% of HSE06's gap. From the vacuum, the 4 functionals' (0/-1) levels span 0.11 eV, or 5% of HSE06's gap. From the vacuum, the 4 functionals' (-1/-2) levels span 0.13 eV, or 6% of HSE06's gap.", "states": [{"charge": 1, "method": "HSE06", "net_spin_μB": 2, "structure": "One Ga lies on a site of W, with 6 S at 2.42 (×2) and 2.48 (×4) Å and 6 W at 3.23 (×2) and 3.26 (×4) Å.", "largest_moments_μB": ["W 0.36", "W 0.36", "W 0.32", "W 0.32", "Ga 0.07"], "Bader_charges_e": ["Ga +1.35"], "one_electron_levels_in_the_gap_eV": {"HSE06": ["0.12 (×2): up, filled, 64% on W, 34% on S", "0.74: up, empty, 62% on W, 35% on S", "2.15: up, empty, 76% on W, 23% on S", "0.79: down, empty, 60% on W, 37% on S", "1.01: down, empty, 62% on W, 35% on S", "1.20: down, empty, 64% on W, 30% on S, 5% on Ga"], "r²SCAN+rVV10 with spin–orbit coupling": ["0.29 (×2): empty", "0.51 (×2): empty"]}, "charge_correction_eV": 0.74, "nearest_atoms": ["Ga 0.00 0.00 -0.01", "S 1.61 -0.93 1.54", "S 1.61 -0.93 -1.55", "S 0.01 1.93 -1.54", "S -1.67 -0.97 -1.54", "S 0.01 1.93 1.54", "S -1.67 -0.97 1.54", "W 1.62 -2.79 0.00", "W 3.23 -0.01 0.00", "W -1.56 2.86 0.00", "W -3.26 -0.08 0.00", "W 1.62 2.84 0.00", "W -1.65 -2.82 0.00"], "next_states_found": [{"higher_by_eV": {"HSE06": 0.0}, "net_spin_μB": 0, "structure": "One Ga lies on a site of W, with 6 S at 2.42 (×2) and 2.48 (×4) Å and 6 W at 3.23 (×2) and 3.26 (×4) Å. Its moments are opposed (a broken-symmetry state), so this isn't a true gap between multiplets."}, {"higher_by_eV": {"HSE06": 0.14}, "net_spin_μB": 0, "structure": "One Ga lies 0.54 Å along the normal and 0.33 Å sideways from a site of W, with 5 S at 2.28 (×2), 2.38 and 2.50 (×2) Å and 4 W at 2.97 (×2) and 3.30 (×2) Å. From it, that site's other neighbours are 1 S at 3.30 Å. The sheet bends by 0.1 Å across the cell."}]}, {"charge": 0, "method": "HSE06", "net_spin_μB": 3, "structure": "One Ga lies on a site of W, with 6 S at 2.44 Å and 6 W at 3.25 Å.", "largest_moments_μB": ["W 0.35", "W 0.35", "W 0.35", "W 0.35", "W 0.35", "W 0.35", "Ga 0.10"], "Bader_charges_e": ["Ga +1.37"], "one_electron_levels_in_the_gap_eV": {"HSE06": ["0.23 (×3): up, filled, 63% on W, 35% on S", "2.18: up, empty, 76% on W, 24% on S", "1.23 (×2): down, empty, 60% on W, 37% on S", "1.38: down, empty, 66% on W, 29% on S, 6% on Ga"], "r²SCAN+rVV10 with spin–orbit coupling": ["0.06: filled", "0.21: filled", "0.55: empty", "0.72 (×2): empty", "1.59: empty"]}, "nearest_atoms": ["Ga 0.00 0.00 0.00", "S 0.00 1.90 -1.54", "S 1.64 -0.95 1.54", "S 1.64 -0.95 -1.54", "S -1.64 -0.95 1.54", "S 0.00 1.90 1.54", "S -1.64 -0.95 -1.54", "W -1.60 2.83 0.00", "W 1.65 -2.80 0.00", "W 3.25 -0.03 0.00", "W 1.60 2.83 0.00", "W -3.25 -0.03 0.00", "W -1.65 -2.80 0.00"], "next_states_found": [{"higher_by_eV": {"HSE06": 0.03}, "net_spin_μB": 1, "structure": "One Ga lies on a site of W, with 6 S at 2.44 Å and 6 W at 3.25 Å. Its moments are opposed (a broken-symmetry state), so this isn't a true gap between multiplets."}]}, {"charge": -1, "method": "HSE06", "net_spin_μB": 2, "structure": "One Ga lies 0.05 Å sideways from a site of W, with 6 S at 2.41 (×4) and 2.50 (×2) Å and 6 W at 3.19 (×2), 3.24 (×2) and 3.30 (×2) Å.", "largest_moments_μB": ["W 0.38", "W 0.38", "W 0.32", "W 0.32", "Ga 0.07"], "Bader_charges_e": ["Ga +1.39"], "one_electron_levels_in_the_gap_eV": {"HSE06": ["0.40 (×2): up, filled, 62% on W, 36% on S", "0.64: up, filled, 63% on W, 33% on S", "0.68: down, filled, 61% on W, 36% on S", "1.42: down, empty, 60% on W, 38% on S", "1.47: down, empty, 65% on W, 30% on S, 5% on Ga"], "r²SCAN+rVV10 with spin–orbit coupling": ["0.14: filled", "0.31: filled", "0.47 (×2): filled", "0.80: empty", "0.86: empty"]}, "charge_correction_eV": 0.81, "nearest_atoms": ["Ga 0.00 0.00 0.00", "S 1.59 -0.96 1.54", "S -0.04 1.86 -1.54", "S -0.04 1.86 1.54", "S 1.59 -0.96 -1.54", "S -1.71 -0.99 1.53", "S -1.71 -0.99 -1.53", "W 3.19 0.01 0.00", "W 1.60 2.76 0.00", "W -1.62 2.80 0.00", "W 1.62 -2.80 0.00", "W -3.30 -0.07 0.00", "W -1.71 -2.83 0.00"], "next_states_found": [{"higher_by_eV": {"HSE06": 0.02}, "net_spin_μB": 0, "structure": "One Ga lies 0.05 Å sideways from a site of W, with 6 S at 2.41 (×4) and 2.50 (×2) Å and 6 W at 3.19 (×2), 3.24 (×2) and 3.30 (×2) Å. Its moments are opposed (a broken-symmetry state), so this isn't a true gap between multiplets."}, {"higher_by_eV": {"HSE06": 0.26}, "net_spin_μB": 0, "structure": "One Ga lies 0.50 Å along the normal and 0.12 Å sideways from a site of W, with 4 S at 2.27 and 2.31 (×3) Å and 6 W at 3.13 (×2), 3.33 (×2) and 3.38 (×2) Å. From it, that site's other neighbours are 2 S at 2.87 and 2.89 Å."}]}, {"charge": -2, "method": "HSE06", "net_spin_μB": 1, "structure": "One Ga lies on a site of W, with 6 S at 2.38 (×2) and 2.46 (×4) Å and 6 W at 3.20 (×2), 3.25 (×2) and 3.27 (×2) Å.", "largest_moments_μB": ["W 0.35", "W 0.35"], "Bader_charges_e": ["Ga +1.41"], "one_electron_levels_in_the_gap_eV": {"HSE06": ["0.59: up, filled, 60% on W, 37% on S", "0.77: up, filled, 61% on W, 37% on S", "0.90: up, filled, 63% on W, 32% on S", "0.81: down, filled, 60% on W, 38% on S", "0.89: down, filled, 63% on W, 33% on S", "1.60: down, empty, 62% on W, 34% on S"], "r²SCAN+rVV10 with spin–orbit coupling": ["0.38: filled", "0.58 (×2): filled", "0.71 (×2): filled", "0.98: empty"]}, "charge_correction_eV": 3.2, "nearest_atoms": ["Ga 0.00 0.00 0.00", "S 1.57 -0.91 1.53", "S 1.58 -0.91 -1.54", "S -1.67 -0.95 1.53", "S -0.02 1.92 1.53", "S -0.02 1.92 -1.53", "S -1.67 -0.95 -1.53", "W 3.20 0.03 0.00", "W 1.57 -2.79 0.00", "W -1.59 2.86 0.00", "W -3.27 -0.05 0.00", "W 1.61 2.82 0.00", "W -1.64 -2.81 0.00"]}], "lowest_neutral_shapes_of_the_search": [{"method": "r²SCAN+rVV10, roughly, in the small cell", "above_the_lowest_eV": 0.0, "net_spin_μB": 3, "structure": "One Ga lies on a site of W, with 6 S at 2.44 Å and 6 W at 3.24 (×2) and 3.25 (×4) Å."}, {"method": "r²SCAN+rVV10, roughly, in the small cell", "above_the_lowest_eV": 0.16, "net_spin_μB": 1, "structure": "One Ga lies 0.38 Å along the normal and 0.29 Å sideways from a site of W, with 5 S at 2.31 (×2), 2.37, 2.40 and 2.51 Å and 4 W at 2.97, 3.01 and 3.27 (×2) Å. From it, that site's other neighbours are 1 S at 3.13 Å."}, {"method": "r²SCAN+rVV10, roughly, in the small cell", "above_the_lowest_eV": 1.56, "net_spin_μB": 1, "structure": "One Ga lies 0.72 Å sideways from a site of W, with 6 S at 2.33 (×4), 2.60 and 2.63 Å and 4 W at 2.66 (×2), 3.32 and 3.37 Å. Of the host's atoms, these have drawn together: S–S from 3.13 to 2.11 Å."}], "run_times": ["r²SCAN+rVV10 single point in our DFT code (48 atoms): 13 s on 4 vCPUs (AMD EPYC).", "r²SCAN+rVV10 rough relaxations of the search, up to eight in turn, in our DFT code, 18 runs (48 atoms): 39 to 1,604 s each on 4 vCPUs (AMD EPYC, Intel Xeon).", "relaxations with a learned potential, and not DFT (48 atoms): 12 s on one shared H100.", "relaxations with the learned potential PET-MAD, and not DFT (48 atoms): 95 s on 16 vCPUs (Intel Xeon).", "r²SCAN+rVV10 single point in our DFT code, 7 runs (108 atoms): 21 to 104 s each on 16 vCPUs (AMD EPYC, Intel Xeon).", "r²SCAN+rVV10 relaxation in our DFT code, 10 runs (108 atoms): 73 to 234 s each on 16 vCPUs (AMD EPYC, AMD EPYC 9755, Intel Xeon).", "HSE06 single point in our DFT code (108 atoms): 15 s on one H200.", "HSE06 relaxation in our DFT code, 11 runs (108 atoms): 151 to 369 s each on 16 vCPUs (AMD EPYC, AMD EPYC 9755, Intel Xeon, Intel Xeon 6975P-C).", "HSE06 search for a lower electronic state in our DFT code, 5 runs (108 atoms): 394 to 1,284 s each on 32 vCPUs (AMD EPYC, Intel Xeon).", "r²SCAN+rVV10 search for a lower electronic state in our DFT code, 8 runs (108 atoms): 142 to 4,935 s each on 16 vCPUs (AMD EPYC, Intel Xeon).", "screened hybrid single point in our DFT code (108 atoms): 20 s on one H200.", "screened hybrid single point with a search for a lower electronic state in our DFT code, 5 runs (108 atoms): 1,436 to 3,292 s each on 32 vCPUs (AMD EPYC, AMD EPYC 9755, Intel Xeon).", "rev-vdW-DF2 single point in our DFT code (108 atoms): 19 s on 16 vCPUs (AMD EPYC).", "rev-vdW-DF2 relaxation with a search for a lower electronic state in our DFT code, 5 runs (108 atoms): 105 to 483 s each on 16 vCPUs (AMD EPYC, Intel Xeon).", "r²SCAN+rVV10 spin–orbit single point in our DFT code (108 atoms): 9 s on one H200.", "r²SCAN+rVV10 spin–orbit single point with a search for a lower electronic state in our DFT code, 5 runs (108 atoms): 346 to 967 s each on 32 vCPUs (AMD EPYC, AMD EPYC 9755, Intel Xeon).", "r²SCAN+rVV10 single point in our DFT code (243 atoms): 12 s on one H100.", "r²SCAN+rVV10 relaxation in our DFT code, 5 runs (243 atoms): 236 to 552 s each on 32 vCPUs (Intel Xeon)."]}